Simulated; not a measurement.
{"formula": "Sr2IO5", "space_group": "C2", "property": "effective masses", "method": {"name": "r²SCAN without spin–orbit coupling or phonons, as the bare bands' conductivity masses, averaged over each edge's carriers at 300 K", "program": "The DFT code and BoltzTraP2 26.3.1", "known_error": "We have no test on magnets or on bands as narrow as its holes', whose masses depend strongly on the functional, and whose real carriers often hop as small polarons."}, "notes": ["A carrier's mass is the harmonic mean over directions.", "The distance to the next band is the least at one k-point, among the states within 0.1 eV of the edge.", "Spin–orbit coupling on its heavy atoms can change the masses markedly.", "The moments are held in their order, which a real crystal may have lost at 300 K. Another order, even of nearly the same energy, can halve or double a heavy mass.", "Values are capped at 50 mₑ. A heavier mass is only rough, and the interpolation's noise can make it far too light.", "The remaining notes are on the crystal's structure and ground state.", "r²SCAN can choose the wrong magnetic order, or give one to a crystal that really has none."], "caution": "Some of these results are doubtful; see the notes after them.", "values": {"electron_mass_mₑ": 2.7, "electron_masses_by_direction_mₑ": {"along b": 1.9, "at 10° from [10−1]": 2.3, "at 19° from [101]": 6.2}, "electron_density_of_states_mass_mₑ": 2.3, "effective_density_of_conduction_states_at_300_K_per_cm3": 8.6e+19, "distance_to_the_next_conduction_band_of_its_spin_eV": 3.33, "hole_mass_mₑ": 13, "hole_masses_by_direction_mₑ": {"along b": 6.3, "at 3° from c": 15, "at 3° from the normal to the bc plane": "over 50"}, "hole_density_of_states_mass_mₑ": 13, "effective_density_of_valence_states_at_300_K_per_cm3": 1.1e+21, "distance_to_the_next_valence_band_of_its_spin_eV": 1.11}, "structure": {"cell": {"a": 10.75, "b": 4.836, "c": 6.8, "beta": 123.85}, "sites": [["Sr", "4c", 0.2111, 0, 0.7444], ["I", "2a", 0, 0.0169, 0], ["O", "2a", 0, 0.3963, 0], ["O", "4c", 0.0435, 0.9923, 0.3158], ["O", "4c", 0.2138, 0.0004, 0.1258]], "relaxed_in": "r²SCAN", "starting_structure": "a calculated one from the Alexandria database"}, "ground_state": {"method": "r²SCAN", "program": "dft", "energy_above_hull_meV_per_atom": 183, "magnetic_order": "antiferromagnetic"}, "notes_on_the_results": {"notes": ["Holes: 6.32 mₑ along b, 14.8 at 3° from c and 97 at 3° from the normal to the bc plane, with a harmonic mean of 12.7. Their density-of-states mass, with all bands and valleys, is 12.7 mₑ. At the edge's own wavevector, the next band of its spin lies 1.36 eV lower. Among the states within 0.1 eV of the edge, that vertical distance falls to about 1.11 eV.", "The gap of these bands, 0.87 eV, is well under HSE06's, 1.72, so their edges may be other states than the real ones, or have other shapes.", "The magnetic cell is twice as large as the crystal's primitive cell. That folds the bands, so the next band can be the same one, brought from another wavevector.", "The remaining notes are on the crystal's structure and ground state.", "Where a spin is spread over several atoms, as here, the gap in r²SCAN was typically about half of HSE06's in our tests."]}, "run_times": {"this_property": ["r²SCAN single point with band energies, 6 runs (16 atoms, 144 k-points, spin-polarised): from 20 s (bands at 1 k-point) to 2.0 min (bands at 320 k-points) on 16 vCPUs (Intel Xeon), summing to 6.7 min.", "BoltzTraP2, band interpolation and Boltzmann transport (16 atoms, 4 bands, 312 irreducible k-points): 4 s on 4 vCPUs (Intel Xeon).", "Together these used 1.8 vCPU-hours."]}}